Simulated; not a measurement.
{"material": "amorphous C₆₅Si₁₇N₁₁H₇ at 2.891 g/cm³", "family": "covalent amorphous films", "design": {"base": "C", "second": "N", "second_percent": 11, "third": "Si", "third_percent": 17, "fourth": "H", "fourth_percent": 7, "packing": 96}, "nominal_atomic_percent": {"C": 65.0, "H": 7.0, "N": 11.0, "Si": 17.0}, "method": "One cell of this glass, which learned potentials quenched from the melt and DFT then relaxed. One cell's values scatter about the glass's. Springs hindered gas molecules from forming while it was hot, and where there is Si they also hinder any O from bonding to C or H. The density is an input. So fast a quench leaves far more dangling bonds than a real film has, and the composition may really crystallise or unmix. VASP then calculated the cells in r²SCAN+rVV10 at one k-point, without spin. A learned potential proposes how the ions follow a strain or a field, and directions in which it slides are pinned. That can leave one cell's modulus a fifth too high. The moduli are Voigt's averages, an upper bound. Neighbours are counted within 0.4 Å of the sum of their covalent radii but not across four-membered rings, and their means are over the atoms other than hydrogen. The mean bond length averages each kind of bond's median, and leaves out bonds to hydrogen. The formation energy is from the elements' crystals and molecules, with no correction. The electrons' responses are plain r²SCAN's. The spectrum is of independent electrons on a finer mesh, with the empty bands raised by HSE06's shift. The index is at 633 nm, from ε∞ in a finite field, with that spectrum's dispersion.", "check_against_measurements": {"summary": "Against measurements on deposited films, at their measured densities, this method's mean error, and its root-mean-square error in a change, were: Young's modulus 15% high and 31% (9 cases, and 4 with no value); index 31% high and 76% (10 cases, and 7 with no value); dielectric constant κ 4% low and 23% (13 cases, and 1 with no value). Over amorphous materials of all sorts, they were 1% high and 2% for 50 bond lengths, and 1% high and 13% for 53 coordination numbers. The index did no better than predicting no change. No formation energy or thermal conductivity was compared.", "properties": {"Young's modulus": {"bar": "missed, with an error in a change of 31%, against a bar of 22% and 143% for predicting no change", "least_change_taken_as_resolved": "37%"}, "dielectric constant κ": {"bar": "missed, with an error in a change of 23%, against a bar of 15% and 40% for predicting no change", "least_change_taken_as_resolved": "27%"}, "mean bond length": {"bar": "missed, with an error in a change of 2.7% among films, against a bar of 2% and 22% for predicting no change", "least_change_taken_as_resolved": "4%"}, "mean coordination number": {"bar": "missed, with an error in a change of 13% (15% among films), against a bar of 10% and 69% for predicting no change", "least_change_taken_as_resolved": "17%"}}, "failed": {"refractive index": "an error in a change of 76%, against a bar of 3.5% and 18% for predicting no change"}}, "caution": "Some of these results are doubtful; see the notes after them.", "atoms_in_the_cell": {"C": 67, "H": 7, "N": 11, "Si": 18}, "density_g_per_cm3": 2.891, "youngs_modulus_gpa": 347.293, "mean_coordination": 3.51, "mean_bond_length_angstrom": 1.63, "formation_energy_ev_per_atom": 0.279, "pressure_gpa": 9.363, "bulk_modulus_gpa": 225.401, "shear_modulus_gpa": 139.677, "hse06_gap_between_levels_at_gamma_ev": 0.447, "failures": ["It gave no response to a field. Its gap in r²SCAN is under 0.25 eV, which is too narrow for a finite field."], "structure_from_the_learned_potential": {"cubic_cell_side_angstrom": 9.455, "positions_angstrom": {"C": [[6.055, 8.283, 5.67], [2.37, 0.016, 1.592], [0.382, 6.563, 7.403], [0.615, 5.58, 5.077], [1.663, 7.985, 5.591], [3.499, 1.5, 3.658], [4.501, 5.258, 0.241], [3.142, 0.074, 3.879], [5.023, 6.895, 7.235], [6.372, 3.65, 6.353], [8.47, 2.025, 1.593], [0.369, 8.72, 5.757], [2.414, 8.873, 2.949], [0.55, 1.776, 1.863], [5.144, 3.238, 4.287], [7.998, 1.193, 6.276], [9.346, 9.288, 0.949], [6.412, 9.378, 4.784], [8.649, 5.844, 4.646], [7.452, 1.481, 3.868], [7.309, 8.413, 1.378], [9.143, 8.581, 3.372], [5.977, 0.978, 4.042], [6.978, 6.9, 8.905], [4.394, 6.653, 4.778], [7.868, 7.731, 0.295], [6.832, 8.568, 7.015], [8.354, 3.759, 3.304], [5.76, 6.3, 4.311], [1.028, 0.594, 1.361], [0.416, 3.595, 3.385], [6.645, 7.1, 5.01], [7.909, 6.715, 5.343], [4.921, 7.88, 1.718], [6.227, 7.503, 7.914], [7.905, 3.356, 1.852], [8.032, 5.277, 3.431], [2.712, 2.665, 2.816], [5.851, 4.864, 0.427], [5.446, 4.213, 3.12], [2.968, 4.752, 7.204], [6.37, 3.327, 5.039], [3.889, 3.561, 5.199], [7.826, 0.455, 4.955], [1.139, 4.335, 4.395], [5.26, 3.925, 7.118], [4.882, 1.813, 3.842], [1.776, 6.746, 4.85], [1.201, 2.679, 2.71], [4.648, 7.671, 5.919], [7.718, 3.627, 6.889], [8.417, 2.696, 5.909], [7.987, 1.073, 2.565], [6.312, 5.31, 3.515], [8.985, 9.071, 4.612], [9.216, 8.121, 0.13], [0.737, 6.274, 2.124], [7.195, 0.557, 7.31], [8.348, 9.153, 2.179], [7.665, 2.888, 4.471], [1.552, 4.319, 7.048], [3.142, 6.177, 4.436], [6.963, 5.537, 9.438], [3.436, 4.651, 0.905], [0.711, 5.486, 6.652], [4.026, 4.112, 6.54], [8.926, 5.733, 2.203]], "H": [[3.111, 0.815, 1.619], [4.682, 7.951, 2.774], [5.433, 5.947, 6.844], [8.13, 4.636, 6.913], [7.735, 3.231, 7.893], [5.394, 3.958, 8.176], [5.301, 6.872, 1.575]], "N": [[2.724, 2.336, 8.99], [5.118, 2.158, 0.979], [0.143, 1.937, 8.247], [7.015, 0.987, 8.64], [1.53, 1.718, 5.852], [1.709, 9.279, 7.987], [3.823, 0.843, 6.559], [0.654, 4.423, 0.156], [5.985, 8.847, 1.404], [2.536, 6.988, 9.288], [4.246, 9.392, 9.011]], "Si": [[5.628, 0.65, 0.265], [3.491, 2.825, 1.051], [1.81, 5.516, 0.834], [3.158, 1.937, 5.463], [6.061, 3.471, 1.612], [1.261, 3.213, 8.555], [8.506, 4.744, 0.759], [3.305, 8.86, 5.653], [8.558, 1.257, 9.389], [3.462, 8.324, 0.651], [0.784, 3.199, 5.787], [1.136, 7.737, 8.51], [3.729, 6.067, 8.257], [2.953, 4.37, 3.877], [3.104, 0.832, 8.139], [1.202, 7.57, 3.259], [8.566, 7.664, 6.678], [0.573, 0.722, 6.939]]}}, "structure_relaxed_by_dft": {"cubic_cell_side_angstrom": 9.455, "positions_angstrom": {"C": [[6.038, 8.283, 5.684], [2.37, 0.008, 1.594], [0.399, 6.522, 7.449], [0.644, 5.594, 5.069], [1.649, 7.982, 5.606], [3.503, 1.495, 3.639], [4.489, 5.271, 0.239], [3.12, 0.09, 3.875], [4.989, 6.939, 7.245], [6.381, 3.691, 6.315], [8.458, 2.013, 1.607], [0.343, 8.714, 5.761], [2.403, 8.871, 2.95], [0.546, 1.758, 1.879], [5.135, 3.215, 4.292], [7.976, 1.19, 6.272], [9.33, 9.272, 0.967], [6.402, 9.373, 4.783], [8.661, 5.847, 4.681], [7.475, 1.466, 3.875], [7.317, 8.341, 1.389], [9.138, 8.561, 3.385], [5.995, 0.962, 4.001], [6.994, 6.883, 8.873], [4.409, 6.649, 4.778], [7.877, 7.714, 0.261], [6.787, 8.591, 7.026], [8.365, 3.769, 3.307], [5.781, 6.296, 4.32], [1.021, 0.578, 1.368], [0.419, 3.609, 3.375], [6.653, 7.087, 5.05], [7.916, 6.697, 5.409], [4.932, 7.88, 1.753], [6.195, 7.522, 7.923], [7.903, 3.348, 1.863], [8.025, 5.287, 3.434], [2.709, 2.651, 2.799], [5.84, 4.853, 0.411], [5.461, 4.231, 3.128], [2.951, 4.761, 7.158], [6.377, 3.315, 5.023], [3.897, 3.552, 5.177], [7.817, 0.442, 4.954], [1.149, 4.344, 4.39], [5.27, 4.057, 7.055], [4.899, 1.813, 3.796], [1.789, 6.741, 4.857], [1.185, 2.668, 2.729], [4.639, 7.674, 5.913], [7.716, 3.623, 6.893], [8.407, 2.693, 5.902], [8.02, 1.044, 2.576], [6.351, 5.316, 3.52], [8.982, 9.068, 4.622], [9.209, 8.134, 0.072], [0.718, 6.287, 2.098], [7.177, 0.554, 7.309], [8.374, 9.098, 2.187], [7.685, 2.881, 4.47], [1.54, 4.286, 7.073], [3.161, 6.178, 4.438], [6.951, 5.54, 9.431], [3.412, 4.654, 0.877], [0.762, 5.481, 6.656], [4.025, 4.158, 6.486], [8.887, 5.78, 2.209]], "H": [[3.104, 0.814, 1.629], [4.671, 7.967, 2.806], [5.379, 5.964, 6.883], [8.174, 4.613, 6.983], [7.685, 3.194, 7.889], [5.419, 4.194, 8.101], [5.291, 6.858, 1.619]], "N": [[2.721, 2.326, 8.983], [5.123, 2.147, 0.989], [0.14, 1.909, 8.235], [7.02, 0.985, 8.646], [1.531, 1.714, 5.836], [1.748, 9.283, 7.96], [3.844, 0.844, 6.551], [0.623, 4.381, 0.177], [6.005, 8.827, 1.404], [2.547, 7.004, 9.289], [4.26, 9.39, 9.02]], "Si": [[5.633, 0.64, 0.278], [3.484, 2.826, 1.039], [1.778, 5.516, 0.807], [3.163, 1.93, 5.453], [6.066, 3.474, 1.598], [1.246, 3.195, 8.561], [8.489, 4.749, 0.772], [3.286, 8.862, 5.672], [8.575, 1.232, 9.388], [3.479, 8.311, 0.656], [0.78, 3.201, 5.767], [1.139, 7.74, 8.493], [3.701, 6.073, 8.247], [2.963, 4.376, 3.849], [3.135, 0.836, 8.136], [1.188, 7.559, 3.259], [8.571, 7.658, 6.766], [0.598, 0.721, 6.932]]}}, "notes_on_the_results": {"known_limit": "A later test found that the cells of amorphous C₆₅Si₁₇N₁₁H₇ at 2.891 g/cm³ (a packing of 96) have partly unmixed. On average, C is 86% of the atoms in a cell's richer half and 41% in the other, where a random mix would give about 73% and 57%. The means over the cells may therefore depend on their size, and needn't be a uniform film's. "}, "run_times": ["melt and quenches on learned NEPs in LAMMPS, and an anneal on PET-MAD-S 1.6, 6 runs (101 to 108 atoms): 5,092 to 5,454 s each on 4 vCPUs (AMD EPYC).", "r²SCAN+rVV10 relaxation in VASP, 6 runs (101 to 108 atoms): 222 to 753 s each on 16 vCPUs (AMD EPYC, Intel Xeon).", "r²SCAN response to a field in VASP (103 atoms): 1,079 s on 16 vCPUs (AMD EPYC).", "r²SCAN+rVV10 force constants in VASP (103 atoms): 549 s on 16 vCPUs (AMD EPYC).", "r²SCAN+rVV10 elastic constants in VASP, 6 runs (101 to 108 atoms): 360 to 681 s each on 16 vCPUs (AMD EPYC, Intel Xeon).", "HSE06 levels in VASP, 4 runs (101 to 108 atoms): 45 to 105 s each on 16 vCPUs (AMD EPYC, Intel Xeon).", "r²SCAN optical spectrum in VASP, 4 runs (101 to 108 atoms): 204 to 394 s each on 16 vCPUs (AMD EPYC, Intel Xeon).", "r²SCAN response to a field in VASP, with no result, 3 runs: 48 to 3,391 s each on 16 vCPUs (AMD EPYC)."]}